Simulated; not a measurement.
{"formula": "ZnAs2", "space_group": "P2_1/c", "property": "pair of antisites", "of": {"defect": "As and Zn on each other's sites", "charge": 0}, "method": {"name": "r²SCAN supercell, relaxed in a fixed cell", "program": "dft", "known_error": "It wasn't checked against measurement; in seven tests a larger cell changed it by up to 0.34 eV, and may change it by more where the two atoms aren't neighbours or leave their sites."}, "notes": ["Two nearby atoms of unlike elements, from among As and Zn, were exchanged in a supercell of 72 atoms that repeats every 11.1 Å, and all atoms were relaxed in the fixed cell.", "Only the neutral defect was calculated, though in a crystal with a gap a charged one may cost less.", "An element's sites are numbered in the order in which the structure lists them."], "structure": {"cell": {"a": 9.274, "b": 7.69, "c": 8.015, "beta": 102.48}, "sites": [["Zn", "4e", 0.0817, 0.2493, 0.3946], ["Zn", "4e", 0.3888, 0.6002, 0.2232], ["As", "4e", 0.067, 0.7442, 0.8924], ["As", "4e", 0.2377, 0.5127, 0.4329], ["As", "4e", 0.2434, 0.5082, 0.9364], ["As", "4e", 0.3852, 0.5759, 0.7194]], "relaxed_in": "r²SCAN", "starting_structure": "a measured one from the Crystallography Open Database"}, "values": {"energy_to_exchange_two_nearby_atoms_eV": 2.32}, "ground_state": {"method": "r²SCAN", "program": "dft", "energy_above_hull_meV_per_atom": 0, "magnetic_order": "none"}, "notes_on_the_results": {"notes": ["The cheapest pair is As4–Zn2 (2.49 Å), whose exchange takes 2.32 eV.", "The mean distance to the atoms that were nearest to each site goes from 2.46 to 2.46 Å with Zn on As4's site (1 Zn and 3 As, which end at 2.39 to 2.58 Å) and from 2.49 to 2.58 Å with As on Zn2's site (3 As and 1 Zn, which end at 2.49 to 2.66 Å).", "The crystal's gap in r²SCAN is 0.52 eV, and the swap leaves 2.0 electrons in it, about 0.2 eV above the valence band.", "A learned potential (PET-OMat) gave DFT its first guesses, and found no other low minimum by pushing the atoms around this pair, leaving aside any in which it goes back. Also relaxed: As4–Zn2 (2.45 Å), 0.01 eV higher; As2–Zn2 (2.50 Å), 0.14 eV higher; As2–Zn1 (2.47 Å), 0.15 eV higher; As3–Zn1 (2.46 Å), 0.22 eV higher; As3–Zn2 (2.50 Å), 0.25 eV higher; As1–Zn1 (2.41 Å), 0.39 eV higher; As1–Zn2 (3.73 Å), 0.93 eV higher; As1–Zn2 (3.71 Å), 0.98 eV higher. Further pairs were relaxed only with that potential, which puts As4–Zn1 (4.44 Å) and As4–Zn1 (4.22 Å) higher, though it can misrank them.", "The remaining notes are on the crystal's structure and ground state.", "At its size, the gap in r²SCAN is typically 20 to 40% too narrow, by our tests, and can be under half the real one."]}, "run_times": {"this_property": ["The learned potential PET-OMat, relaxations of a supercell with an antisite pair (72 atoms, 11 defect positions): 40 s on 16 vCPUs (Intel Xeon).", "r²SCAN relaxation in a fixed cell, 10 runs (72 atoms, 8 k-points): from 75 s (5 steps) to 2.2 min (7 steps) on 16 vCPUs (AMD EPYC), summing to 17 min.", "r²SCAN single point, 23 runs: from 27 s (24 atoms, 108 k-points) to 3.8 min (72 atoms, 36 k-points) on 16 vCPUs (AMD EPYC), summing to 49 min.", "r²SCAN single point (24 atoms, 24 k-points): 30 s on 4 vCPUs (AMD EPYC).", "Together these used 18 vCPU-hours.", "Its runs, timed or not, include those on the perfect crystal."]}}